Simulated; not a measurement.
{"series": "Hf0.5Zr0.5O2 with 2n Er on cation sites and n anion vacancies, in a cell of 32 formula units, stress-free", "what_changes": "the number n", "about": "These values are gathered from the members' own records, and the series may have further members that aren't given here. A pair of members is compared in the methods that have both. The methods disagree on it if two put it in opposite orders, each by more than any stated margin, and it's otherwise too close to tell if one is within that margin. Signs are counted likewise. A percentage is null where the mean size is within the margin. Agreement between methods doesn't show that they're right.", "quantities": [{"quantity": "the monoclinic (P2₁/c) phase's energy over the polar phase's, in meV per formula unit", "methods_and_checks": ["DFT, from structures that the learned potential PET-MAD proposed. Each semilocal functional has its own relaxations, and any other method is a single point on those of r²SCAN+rVV10. The nearest checks against measurements follow, for r²SCAN+rVV10. The tetragonal phase's energy over the monoclinic's at 0 K, against the heats of that change in hot HfO2 and ZrO2: 28% too high on 2 values (mark 30%); the change is 98% off. This missed our marks. Whether the dopants with which one lab found a high remanent polarisation (Y, La, Sr, Ba, Nd, Sm and Er) favour polar over monoclinic HfO2, at 6.25%, more than those with a low one (Al, Ga, In, Mg, Co and Ni): 42 of 42 pairs go the right way. This met our marks. The order within either group wasn't tested. Which way HfO2's phases move with more Y, Sr, Ba, Mg or Ce, against experiment: 5 of 6 go the right way. This met our marks. The wrong one is Mg's."], "members": [{"member": "n = 0 (Hf16Zr16O64)", "r²SCAN+rVV10": -38.9, "r²SCAN": -55.7, "PBEsol": -56.4, "LDA": -44.2, "HSE06": -65.6}, {"member": "n = 1 (Hf15Zr15Er2O63)", "r²SCAN+rVV10": -29.5, "r²SCAN": -47.2, "PBEsol": -47.1, "LDA": -33.7, "HSE06": -59.1}, {"member": "n = 2 (Hf14Zr14Er4O62)", "r²SCAN": -30.3, "PBEsol": -30.1, "LDA": -16.1, "HSE06": -40.4}, {"member": "n = 3 (Hf13Zr13Er6O61)", "note": "Its own record lists a doubt. The cell that is listed as the polar phase is strongly distorted, and lies 25% of the way to the antipolar phase. Of two searches for the stress-free polar phase, before any neutral vacancy was added, the less distorted cell was kept, which lay 25% of the way to another phase or variant. The other, at 38%, was 22 meV per formula unit lower in r²SCAN+rVV10.", "r²SCAN": -26.4, "PBEsol": -25.8, "LDA": -8.8, "HSE06": -38.2}]}, {"quantity": "the tetragonal (P4₂/nmc) phase's energy over the polar phase's, in meV per formula unit", "methods_and_checks": ["DFT, from structures that the learned potential PET-MAD proposed. Each semilocal functional has its own relaxations, and any other method is a single point on those of r²SCAN+rVV10. The nearest checks against measurements follow, for r²SCAN+rVV10. The tetragonal phase's energy over the monoclinic's at 0 K, against the heats of that change in hot HfO2 and ZrO2: 28% too high on 2 values (mark 30%); the change is 98% off. This missed our marks. Whether the dopants with which one lab found a high remanent polarisation (Y, La, Sr, Ba, Nd, Sm and Er) favour polar over monoclinic HfO2, at 6.25%, more than those with a low one (Al, Ga, In, Mg, Co and Ni): 42 of 42 pairs go the right way. This met our marks. The order within either group wasn't tested. Which way HfO2's phases move with more Y, Sr, Ba, Mg or Ce, against experiment: 5 of 6 go the right way. This met our marks. The wrong one is Mg's."], "members": [{"member": "n = 0 (Hf16Zr16O64)", "r²SCAN+rVV10": 53.9, "r²SCAN": 56.4, "PBEsol": 50.5, "LDA": 39.2, "HSE06": 54.2}, {"member": "n = 1 (Hf15Zr15Er2O63)", "r²SCAN+rVV10": 19.8, "r²SCAN": 25.6, "PBEsol": 18.9, "LDA": 2.7, "HSE06": 23.2}, {"member": "n = 2 (Hf14Zr14Er4O62)", "r²SCAN": -6.0, "PBEsol": -13.1, "LDA": -29.1, "HSE06": -9.1}, {"member": "n = 3 (Hf13Zr13Er6O61)", "note": "In r²SCAN+rVV10 the tetragonal cell is nearer to the cubic phase than to the tetragonal one. Its own record lists a doubt. The cell that is listed as the polar phase is strongly distorted, and lies 25% of the way to the antipolar phase. Of two searches for the stress-free polar phase, before any neutral vacancy was added, the less distorted cell was kept, which lay 25% of the way to another phase or variant. The other, at 38%, was 22 meV per formula unit lower in r²SCAN+rVV10. The cell that is listed as tetragonal is so only on average. It has distorted with the cell's own period, and only 62% of the Hf and Zr that could have eight bonds keep them. An undistorted tetragonal phase would lie higher.", "r²SCAN": -63.8, "PBEsol": -65.8, "LDA": -80.5, "HSE06": -66.9}]}, {"quantity": "the polar phase's gap, in eV", "methods_and_checks": ["DFT, from structures that the learned potential PET-MAD proposed. Each semilocal functional has its own relaxations, and any other method is a single point on those of r²SCAN+rVV10. The gap counts a defect's level. The nearest checks against measurements follow. The HSE06 gap, against a film of Hf0.5Zr0.5O2: 6% too high on 1 value (mark 10%). This met our marks."], "members": [{"member": "n = 0 (Hf16Zr16O64)", "r²SCAN+rVV10": 4.58, "r²SCAN": 4.58, "PBEsol": 4.03, "LDA": 4.05, "HSE06": 5.72}, {"member": "n = 1 (Hf15Zr15Er2O63)", "r²SCAN+rVV10": 3.78, "r²SCAN": 3.86, "PBEsol": 3.38, "LDA": 3.35, "HSE06": 4.89}, {"member": "n = 2 (Hf14Zr14Er4O62)", "r²SCAN+rVV10": 4.18, "r²SCAN": 4.22, "PBEsol": 3.75, "LDA": 3.74, "HSE06": 5.32}, {"member": "n = 3 (Hf13Zr13Er6O61)", "note": "Its own record lists a doubt. The cell that is listed as the polar phase is strongly distorted, and lies 25% of the way to the antipolar phase. Of two searches for the stress-free polar phase, before any neutral vacancy was added, the less distorted cell was kept, which lay 25% of the way to another phase or variant. The other, at 38%, was 22 meV per formula unit lower in r²SCAN+rVV10.", "r²SCAN+rVV10": 4.28, "r²SCAN": 4.31, "PBEsol": 3.78, "LDA": 3.78, "HSE06": 5.37}], "agreement": {"margin": 0.03, "all methods": {"on_each_member's_sign": {"agree": 4, "disagree": 0}, "on_each_pair's_order": {"agree": 5, "disagree": 0, "too_close_to_tell": 1}}, "r²SCAN against r²SCAN+rVV10": {"on_each_member's_sign": {"agree": 4, "disagree": 0}, "on_each_pair's_order": {"agree": 6, "disagree": 0}, "mean_difference": 0.0375, "mean_absolute_difference_as_percent_of_the_mean_size": 0.9, "mean_absolute_difference_in_changes_between_members_as_percent_of_their_mean_size": 10.0}, "PBEsol against r²SCAN+rVV10": {"on_each_member's_sign": {"agree": 4, "disagree": 0}, "on_each_pair's_order": {"agree": 5, "disagree": 0, "too_close_to_tell": 1}, "mean_difference": -0.47, "mean_absolute_difference_as_percent_of_the_mean_size": 11.2, "mean_absolute_difference_in_changes_between_members_as_percent_of_their_mean_size": 20.8}, "LDA against r²SCAN+rVV10": {"on_each_member's_sign": {"agree": 4, "disagree": 0}, "on_each_pair's_order": {"agree": 6, "disagree": 0}, "mean_difference": -0.475, "mean_absolute_difference_as_percent_of_the_mean_size": 11.3, "mean_absolute_difference_in_changes_between_members_as_percent_of_their_mean_size": 14.4}, "HSE06 against r²SCAN+rVV10": {"on_each_member's_sign": {"agree": 4, "disagree": 0}, "on_each_pair's_order": {"agree": 6, "disagree": 0}, "mean_difference": 1.12, "mean_absolute_difference_as_percent_of_the_mean_size": 26.6, "mean_absolute_difference_in_changes_between_members_as_percent_of_their_mean_size": 7.2}}}, {"quantity": "the barrier to uniform reversal by the tetragonal structure, in meV per formula unit", "methods_and_checks": ["DFT, from structures that the learned potential PET-MAD proposed. Each semilocal functional has its own relaxations, and any other method is a single point on those of r²SCAN+rVV10. A barrier is its top over the starting state, so it leaves out the larger climb from any lower structure on the way. Barriers have no measured values. The nearest checks against measurements follow, for r²SCAN+rVV10. The steepest slope of a uniform reversal's energy against its polarisation, on the route where it's least, against the coercive fields along c of (111) HfO2 films with Ce, Y or Zr: 7.7 times as large on 5 values (mark 50%). This missed our marks. Films switch by nuclei and moving walls."], "members": [{"member": "n = 0 (Hf16Zr16O64)", "r²SCAN+rVV10": 62.2, "r²SCAN": 61.1, "PBEsol": 59.2, "LDA": 56.9, "HSE06": 59.4}, {"member": "n = 1 (Hf15Zr15Er2O63)", "r²SCAN+rVV10": 46.0, "r²SCAN": 47.1, "PBEsol": 43.7, "LDA": 39.3, "HSE06": 44.7}, {"member": "n = 2 (Hf14Zr14Er4O62)", "note": "No value, as the reversed state relaxed to a structure nearer to the tetragonal phase."}, {"member": "n = 3 (Hf13Zr13Er6O61)", "note": "No value, as the reversed state distorted past our own limits for counting it as that phase, or changed its variant."}], "agreement": {"margin": 2.0, "all methods": {"on_each_member's_sign": {"agree": 2, "disagree": 0}, "on_each_pair's_order": {"agree": 1, "disagree": 0}}, "r²SCAN against r²SCAN+rVV10": {"on_each_member's_sign": {"agree": 2, "disagree": 0}, "on_each_pair's_order": {"agree": 1, "disagree": 0}, "mean_difference": 0.0, "mean_absolute_difference_as_percent_of_the_mean_size": 2.0, "mean_absolute_difference_in_changes_between_members_as_percent_of_their_mean_size": 13.6}, "PBEsol against r²SCAN+rVV10": {"on_each_member's_sign": {"agree": 2, "disagree": 0}, "on_each_pair's_order": {"agree": 1, "disagree": 0}, "mean_difference": -2.65, "mean_absolute_difference_as_percent_of_the_mean_size": 4.9, "mean_absolute_difference_in_changes_between_members_as_percent_of_their_mean_size": 4.3}, "LDA against r²SCAN+rVV10": {"on_each_member's_sign": {"agree": 2, "disagree": 0}, "on_each_pair's_order": {"agree": 1, "disagree": 0}, "mean_difference": -6.0, "mean_absolute_difference_as_percent_of_the_mean_size": 11.1, "mean_absolute_difference_in_changes_between_members_as_percent_of_their_mean_size": 8.6}, "HSE06 against r²SCAN+rVV10": {"on_each_member's_sign": {"agree": 2, "disagree": 0}, "on_each_pair's_order": {"agree": 1, "disagree": 0}, "mean_difference": -2.05, "mean_absolute_difference_as_percent_of_the_mean_size": 3.8, "mean_absolute_difference_in_changes_between_members_as_percent_of_their_mean_size": 9.3}}}, {"quantity": "the barrier to uniform reversal across the cation planes, in meV per formula unit", "methods_and_checks": ["DFT, from structures that the learned potential PET-MAD proposed. Each semilocal functional has its own relaxations, and any other method is a single point on those of r²SCAN+rVV10. A barrier is its top over the starting state, so it leaves out the larger climb from any lower structure on the way. Barriers have no measured values. The nearest checks against measurements follow, for r²SCAN+rVV10. The steepest slope of a uniform reversal's energy against its polarisation, on the route where it's least, against the coercive fields along c of (111) HfO2 films with Ce, Y or Zr: 7.7 times as large on 5 values (mark 50%). This missed our marks. Films switch by nuclei and moving walls."], "members": [{"member": "n = 0 (Hf16Zr16O64)", "r²SCAN+rVV10": 148.2, "r²SCAN": 161.8, "PBEsol": 152.4, "LDA": 148.3, "HSE06": 181.5}, {"member": "n = 1 (Hf15Zr15Er2O63)", "r²SCAN+rVV10": 147.4, "r²SCAN": 159.0, "PBEsol": 149.5, "LDA": 147.0, "HSE06": 177.5}, {"member": "n = 2 (Hf14Zr14Er4O62)", "note": "Its own record lists a doubt. In LDA, the reversed state of the route across the cation planes relaxed to a structure nearer to the cubic phase.", "r²SCAN+rVV10": 168.2, "r²SCAN": 176.0, "PBEsol": 164.8, "HSE06": 191.8}, {"member": "n = 3 (Hf13Zr13Er6O61)", "note": "No value, as the reversed state relaxed to a structure nearer to the tetragonal phase."}], "agreement": {"margin": 2.0, "all methods": {"on_each_member's_sign": {"agree": 3, "disagree": 0}, "on_each_pair's_order": {"agree": 2, "disagree": 0, "too_close_to_tell": 1}}, "r²SCAN against r²SCAN+rVV10": {"on_each_member's_sign": {"agree": 3, "disagree": 0}, "on_each_pair's_order": {"agree": 2, "disagree": 0, "too_close_to_tell": 1}, "mean_difference": 11.0, "mean_absolute_difference_as_percent_of_the_mean_size": 7.1, "mean_absolute_difference_in_changes_between_members_as_percent_of_their_mean_size": 27.9}, "PBEsol against r²SCAN+rVV10": {"on_each_member's_sign": {"agree": 3, "disagree": 0}, "on_each_pair's_order": {"agree": 2, "disagree": 0, "too_close_to_tell": 1}, "mean_difference": 0.967, "mean_absolute_difference_as_percent_of_the_mean_size": 2.1, "mean_absolute_difference_in_changes_between_members_as_percent_of_their_mean_size": 36.5}, "HSE06 against r²SCAN+rVV10": {"on_each_member's_sign": {"agree": 3, "disagree": 0}, "on_each_pair's_order": {"agree": 2, "disagree": 0, "too_close_to_tell": 1}, "mean_difference": 29.0, "mean_absolute_difference_as_percent_of_the_mean_size": 18.8, "mean_absolute_difference_in_changes_between_members_as_percent_of_their_mean_size": 46.6}, "LDA against r²SCAN+rVV10": {"on_each_member's_sign": {"agree": 2, "disagree": 0}, "on_each_pair's_order": {"agree": 0, "disagree": 0, "too_close_to_tell": 1}, "mean_difference": -0.15, "mean_absolute_difference_as_percent_of_the_mean_size": 0.2, "mean_absolute_difference_in_changes_between_members_as_percent_of_their_mean_size": null}}}, {"quantity": "the barrier on the lowest free path found, in meV per formula unit", "methods_and_checks": ["DFT, from structures that the learned potential PET-MAD proposed. Each semilocal functional has its own relaxations, and any other method is a single point on those of r²SCAN+rVV10. A barrier is its top over the starting state, so it leaves out the larger climb from any lower structure on the way. On a free path the rows of atoms needn't reverse in step, so its barrier depends on the cell's size. The main method is r²SCAN+rVV10. The other methods have only the saddle that is highest in the main one. Barriers have no measured values. The nearest checks against measurements follow, for r²SCAN+rVV10. The steepest slope of a uniform reversal's energy against its polarisation, on the route where it's least, against the coercive fields along c of (111) HfO2 films with Ce, Y or Zr: 7.7 times as large on 5 values (mark 50%). This missed our marks. Films switch by nuclei and moving walls."], "members": [{"member": "n = 0 (Hf16Zr16O64)", "r²SCAN+rVV10": 56.8, "r²SCAN": 61.4, "PBEsol": 56.3, "LDA": 55.9}, {"member": "n = 1 (Hf15Zr15Er2O63)", "r²SCAN+rVV10": 40.7, "r²SCAN": 41.2, "PBEsol": 38.4, "LDA": 34.0, "HSE06": 39.4}, {"member": "n = 2 (Hf14Zr14Er4O62)", "note": "No value, for a reason that its own record gives."}, {"member": "n = 3 (Hf13Zr13Er6O61)", "note": "No value, for a reason that its own record gives."}]}, {"quantity": "the polarisation that reverses by the tetragonal structure, in μC/cm²", "methods_and_checks": ["DFT, from structures that the learned potential PET-MAD proposed. Each semilocal functional has its own relaxations, and any other method is a single point on those of r²SCAN+rVV10. The nearest checks against measurements follow, for r²SCAN+rVV10. The polarisation by the tetragonal route, against spontaneous ones inferred from Y-doped HfO2 films: 12% off on 3 values (mark 20%). This met our marks. That polarisation, against √3 times the remanent one of (111) HfO2 films with Ce, Y or Zr: 2.1 times as large on 5 values (mark 20%); the changes are 46% off; 2 of 2 go the right way. This missed our marks. A remanent value counts only the part of a film that is polar and switches."], "members": [{"member": "n = 0 (Hf16Zr16O64)", "r²SCAN+rVV10": 53.8, "r²SCAN": 52.0, "PBEsol": 54.5, "LDA": 56.7}, {"member": "n = 1 (Hf15Zr15Er2O63)", "r²SCAN+rVV10": 49.0, "r²SCAN": 47.4, "PBEsol": 49.6, "LDA": 51.6}, {"member": "n = 2 (Hf14Zr14Er4O62)", "note": "No value, as the reversed state relaxed to a structure nearer to the tetragonal phase."}, {"member": "n = 3 (Hf13Zr13Er6O61)", "note": "No value, as the reversed state distorted past our own limits for counting it as that phase, or changed its variant."}], "agreement": {"margin": 0.3, "all methods": {"on_each_member's_sign": {"agree": 2, "disagree": 0}, "on_each_pair's_order": {"agree": 1, "disagree": 0}}, "r²SCAN against r²SCAN+rVV10": {"on_each_member's_sign": {"agree": 2, "disagree": 0}, "on_each_pair's_order": {"agree": 1, "disagree": 0}, "mean_difference": -1.7, "mean_absolute_difference_as_percent_of_the_mean_size": 3.3, "mean_absolute_difference_in_changes_between_members_as_percent_of_their_mean_size": 4.2}, "PBEsol against r²SCAN+rVV10": {"on_each_member's_sign": {"agree": 2, "disagree": 0}, "on_each_pair's_order": {"agree": 1, "disagree": 0}, "mean_difference": 0.65, "mean_absolute_difference_as_percent_of_the_mean_size": 1.3, "mean_absolute_difference_in_changes_between_members_as_percent_of_their_mean_size": 2.1}, "LDA against r²SCAN+rVV10": {"on_each_member's_sign": {"agree": 2, "disagree": 0}, "on_each_pair's_order": {"agree": 1, "disagree": 0}, "mean_difference": 2.75, "mean_absolute_difference_as_percent_of_the_mean_size": 5.4, "mean_absolute_difference_in_changes_between_members_as_percent_of_their_mean_size": 6.3}}}, {"quantity": "the polarisation that reverses across the cation planes, in μC/cm²", "methods_and_checks": ["DFT, from structures that the learned potential PET-MAD proposed. Each semilocal functional has its own relaxations, and any other method is a single point on those of r²SCAN+rVV10. The nearest checks against measurements follow, for r²SCAN+rVV10. The polarisation by the tetragonal route, against spontaneous ones inferred from Y-doped HfO2 films: 12% off on 3 values (mark 20%). This met our marks. That polarisation, against √3 times the remanent one of (111) HfO2 films with Ce, Y or Zr: 2.1 times as large on 5 values (mark 20%); the changes are 46% off; 2 of 2 go the right way. This missed our marks. A remanent value counts only the part of a film that is polar and switches."], "members": [{"member": "n = 0 (Hf16Zr16O64)", "r²SCAN+rVV10": 67.3, "r²SCAN": 68.5, "PBEsol": 67.0, "LDA": 66.7}, {"member": "n = 1 (Hf15Zr15Er2O63)", "r²SCAN+rVV10": 66.5, "r²SCAN": 67.6, "PBEsol": 66.3, "LDA": 66.3}, {"member": "n = 2 (Hf14Zr14Er4O62)", "note": "Its own record lists a doubt. In LDA, the reversed state of the route across the cation planes relaxed to a structure nearer to the cubic phase.", "r²SCAN+rVV10": 70.4, "r²SCAN": 70.7, "PBEsol": 70.3}, {"member": "n = 3 (Hf13Zr13Er6O61)", "note": "No value, as the reversed state relaxed to a structure nearer to the tetragonal phase."}], "agreement": {"margin": 0.3, "all methods": {"on_each_member's_sign": {"agree": 3, "disagree": 0}, "on_each_pair's_order": {"agree": 3, "disagree": 0}}, "r²SCAN against r²SCAN+rVV10": {"on_each_member's_sign": {"agree": 3, "disagree": 0}, "on_each_pair's_order": {"agree": 3, "disagree": 0}, "mean_difference": 0.867, "mean_absolute_difference_as_percent_of_the_mean_size": 1.3, "mean_absolute_difference_in_changes_between_members_as_percent_of_their_mean_size": 23.1}, "PBEsol against r²SCAN+rVV10": {"on_each_member's_sign": {"agree": 3, "disagree": 0}, "on_each_pair's_order": {"agree": 3, "disagree": 0}, "mean_difference": -0.2, "mean_absolute_difference_as_percent_of_the_mean_size": 0.3, "mean_absolute_difference_in_changes_between_members_as_percent_of_their_mean_size": 5.1}, "LDA against r²SCAN+rVV10": {"on_each_member's_sign": {"agree": 2, "disagree": 0}, "on_each_pair's_order": {"agree": 1, "disagree": 0}, "mean_difference": -0.4, "mean_absolute_difference_as_percent_of_the_mean_size": 0.6, "mean_absolute_difference_in_changes_between_members_as_percent_of_their_mean_size": 50.0}}}]}